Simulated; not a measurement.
{"formula": "RhIrPt", "space_group": "P3m1", "property": "relaxed structure and formation energy", "method": {"name": "r²SCAN", "program": "dft", "known_error": "On alloys and other crystals with few anions or none in our tests, it missed measured formation enthalpies by 0.05 eV per atom and volumes by 1.5% on average. Its competing phases and elements may have used any of our builds. Put on one zero, their energies agreed within 0.13 meV per atom in nine of ten, but about one magnetic run in fifty ended in another state."}, "notes": ["A learned potential took the relaxation's first steps, and DFT finished it. No distortion of lower symmetry was looked for, except any that an order of spins or orbitals brings, so the crystal may be unstable against one.", "The values with spin–orbit coupling rest on a further run, with no atom moved. All the others leave it out.", "The hull is built from a list of measured and predicted phases of these elements, in the same method. Most of those were relaxed by a learned potential and then loosely by DFT, which in a few left the potential's cell as it was.", "In our tests the cohesive energies of 22 transition metals missed by 0.4 eV per atom on average, and a compound carries its elements' errors in proportion.", "The states at the Fermi level are averaged over about 0.1 eV.", "The formation energy is relative to fcc Rh, fcc Ir and fcc Pt.", "Our list of phases has no other structure of this formula, so none was compared."], "structure": {"cell": {"a": 2.732, "c": 6.687}, "sites": [["Rh", "1a", 0, 0, 0], ["Ir", "1b", "1/3", "2/3", 0.3185], ["Pt", "1c", "2/3", "1/3", 0.6602]], "relaxed_in": "r²SCAN", "before_relaxation": {"source": "a calculated one from the Alexandria database", "space_group": "P3m1", "cell": {"a": 2.753, "c": 6.76}, "sites": [["Rh", "1a", 0, 0, 0], ["Ir", "1b", "1/3", "2/3", 0.3192], ["Pt", "1c", "2/3", "1/3", 0.6592]]}}, "values": {"formation_energy_eV_per_atom": 0.011, "energy_above_hull_meV_per_atom": 45, "cohesive_energy_eV_per_atom": 6.07, "band_gap_eV": 0.0, "states_at_fermi_level_per_eV_per_atom": 1.31, "unenhanced_sommerfeld_coefficient_mJ_per_K2_per_mol_of_atoms": 3.08, "density_g_per_cm3": 18.83, "volume_Å3_per_atom": 14.41, "magnetic_order": "none", "formation_energy_with_spin_orbit_eV_per_atom": 0.005, "band_gap_with_spin_orbit_eV": 0.0, "states_at_fermi_level_with_spin_orbit_per_eV_per_atom": 1.26, "dimensions_of_bonding": 3, "is_polar": true, "nearest_neighbours_Å": {"Rh–Ir": 2.65, "Pt–Pt": 2.73}, "neighbours": {"Rh": "3 Ir at 2.65 Å, 6 Rh at 2.73 Å and 3 Pt at 2.77 Å [cuboctahedron]", "Ir": "3 Rh at 2.65 Å, 6 Ir at 2.73 Å and 3 Pt at 2.78 Å [cuboctahedron]", "Pt": "6 Pt at 2.73 Å, 3 Rh at 2.77 Å and 3 Ir at 2.78 Å [cuboctahedron]"}, "lowest_mixture_of_other_formulas": [{"formula": "Rh2IrPt", "space_group": "P4/mmm", "share_of_atoms": 0.513, "formation_energy_eV_per_atom": -0.05, "structure_is_from": "our own calculations"}, {"formula": "RhPt4", "space_group": "I4/m", "share_of_atoms": 0.256, "formation_energy_eV_per_atom": -0.02, "structure_is_from": "Alexandria"}, {"formula": "RhIr8", "space_group": "I4/mmm", "share_of_atoms": 0.231, "formation_energy_eV_per_atom": -0.012, "structure_is_from": "Alexandria"}], "energy_above_that_mixture_meV_per_atom": 45}, "notes_on_the_results": {"notes": ["No lower state came from starting with parallel or opposed spins. The first, coarse run had moments, which died in the relaxation."]}, "run_times": {"relaxation_and_ground_state": ["The learned potential PET-MAD, first guess at the structure, which DFT may not use (3 atoms): 14 s on 4 vCPUs (AMD EPYC).", "r²SCAN single point, 15 runs: from 9 s (3 atoms, 243 k-points, spin-polarised) to 63 s (6 atoms, 576 k-points, spin-polarised, light settings) on 4 vCPUs (Intel Xeon), summing to 5.3 min.", "r²SCAN relaxation, 2 runs (3 atoms, 1,125 k-points, spin-polarised, 5 steps): 34 to 35 s each on 4 vCPUs (Intel Xeon).", "r²SCAN relaxation (3 atoms, 4,608 k-points, 6 steps): 25 s on 16 vCPUs (Intel Xeon).", "r²SCAN single point with band energies (3 atoms, 1,125 k-points, bands at 449 k-points): 17 s on 4 vCPUs (Intel Xeon).", "r²SCAN single point with density of states (3 atoms, 3,087 k-points): 25 s on 4 vCPUs (Intel Xeon).", "r²SCAN+SOC single point with density of states (3 atoms, 3,087 k-points): 35 s on 16 vCPUs (Intel Xeon).", "Together these used 46 vCPU-minutes."]}}